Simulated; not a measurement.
{"formula": "K2Mn(SO4)2·2H2O", "space_group": "P-1", "property": "surface energy and band edges", "of": {"face": "(1 0 0)", "termination": "O, with O at 0.22 Å, O at 0.41 Å and H at 0.52 Å beneath it as cut"}, "method": {"name": "r²SCAN+U (U = 1.7 eV on Mn) on a slab, with HSE06 for the band edges that are marked so", "program": "dft", "known_error": "Magnets with a gap are untested, and on ten faces of other crystals ionisation energies were on average 0.8 eV too low in r²SCAN and 0.4 eV off in HSE06, and up to 1.7 and 1.1 too low. No slab in those tests had a U."}, "notes": ["The slab was started in the crystal's magnetic order, and no other was tried at the face.", "The band edges are the crystal's own, and leave out the face's states in the gap.", "The moments are sizes, for each element's outermost atoms, however deep those lie. Each is within a sphere whose radius is about 0.4 of its atom's shortest bond, so a change in that bond at the face changes the value by that alone.", "The cut breaks 10.7 K–O (2.76 to 2.88 Å) and 2.7 Mn–O (2.17 Å) bonds per nm², besides 2.7 H···O (1.91 Å) hydrogen bonds, for the two new faces together.", "With a U, the d or f electrons at a face may have several states, and no other was sought.", "The slab is bare and stoichiometric. A learned potential (PET-OMat) chose its cut and starting positions, from which r²SCAN+U relaxed it, with its middle held. A reconstruction may have been missed.", "The remaining notes are on the crystal's structure and ground state.", "In our tests on oxides of divalent Mn or Ni, the gap in r²SCAN with a U was mostly too narrow, by up to 1.8 eV.", "r²SCAN+U can choose the wrong magnetic order, or give one to a crystal that really has none."], "caution": "Some of these results are doubtful; see the notes after them.", "values": {"surface_energy_J_per_m2": 0.31, "ionisation_energy_eV": 5.91, "electron_affinity_eV": 1.11, "ionisation_energy_hse06_eV": 6.66, "electron_affinity_hse06_eV": 0.76, "gap_at_face_eV": 4.49, "empty_surface_states_below_conduction_bottom_eV": 0.3, "tensile_surface_stress_averaged_over_directions_N_per_m": 0.3, "outer_atoms_move_out_from_slab_middle_A": {"O": -0.1}, "moment_within_spheres_of_topmost_atoms_μB": {"Mn": 4.17}, "their_moment_within_spheres_in_the_crystal_μB": {"Mn": 4.29}}, "structure": {"cell": {"a": 6.543, "b": 7.312, "c": 10.693, "alpha": 72.76, "beta": 74.07, "gamma": 69.93}, "sites": [["K", "2i", 0.2102, 0.249, 0.0994], ["K", "2i", 0.2635, 0.733, 0.43], ["Mn", "2i", 0.2465, 0.0321, 0.7496], ["H", "2i", 0.1616, 0.4315, 0.7173], ["H", "2i", 0.2638, 0.6563, 0.8612], ["H", "2i", 0.3694, 0.6769, 0.7082], ["H", "2i", 0.3659, 0.3355, 0.7923], ["S", "2i", 0.2559, 0.7748, 0.075], ["S", "2i", 0.2679, 0.2274, 0.4138], ["O", "2i", 0.0746, 0.3693, 0.36], ["O", "2i", 0.1113, 0.8752, 0.1846], ["O", "2i", 0.142, 0.6585, 0.0417], ["O", "2i", 0.1903, 0.1068, 0.5468], ["O", "2i", 0.235, 0.7271, 0.7721], ["O", "2i", 0.2931, 0.3187, 0.729], ["O", "2i", 0.3087, 0.9327, 0.9558], ["O", "2i", 0.3929, 0.087, 0.323], ["O", "2i", 0.4165, 0.3324, 0.4255], ["O", "2i", 0.4646, 0.6446, 0.1184]], "relaxed_in": "r²SCAN+U (U = 1.7 eV on Mn)", "starting_structure": "a measured one from the Crystallography Open Database", "slab": {"atoms": 114, "thickness_A": 18.1, "surface_cell": {"a": 7.31, "b": 10.69, "gamma": 72.8}}}, "ground_state": {"method": "r²SCAN+U", "program": "dft", "energy_above_hull_meV_per_atom": 0, "magnetic_order": "antiferromagnetic"}, "notes_on_the_results": {"notes": ["The lowest of the face's empty states lies only 1.41 eV under the vacuum level, and so may reach well outside the face."]}, "run_times": {"this_property": ["The learned potential PET-OMat, first guess at the structure, which DFT may not use (38 atoms): 12 s on 4 vCPUs (Intel Xeon).", "The learned potential PET-OMat, screening and relaxations of candidate slabs, 5 runs: from 9 s (at most 96 atoms) to 16 min (at most 200 atoms, 9 faces) on 16 vCPUs, summing to 34 min.", "r²SCAN+U relaxation in a fixed cell, 7 runs (spin-polarised, cell with vacuum): from 2.0 min (76 atoms, 6 k-points, 7 steps) to 9.4 min (228 atoms, 3 k-points, 6 steps) on 16 vCPUs (Intel Xeon), summing to 32 min.", "r²SCAN+U single point, 13 runs (spin-polarised): from 19 s (38 atoms, 24 k-points) to 7.7 min (228 atoms, 6 k-points, cell with vacuum) on 16 vCPUs (Intel Xeon), summing to 24 min.", "r²SCAN+U single point with band energies, 5 runs (spin-polarised): from 12 s (38 atoms, 18 k-points, bands at 1 k-point) to 15 min (228 atoms, 6 k-points, bands at 11 k-points, cell with vacuum) on 16 vCPUs (Intel Xeon), summing to 28 min.", "HSE06 single point with band energies (38 atoms, 18 k-points, bands at 3 k-points, spin-polarised): 1.9 min on 16 vCPUs (Intel Xeon).", "HSE06 single point, 3 runs (spin-polarised, cell with vacuum): from 2.6 min (76 atoms, 4 k-points) to 7.2 min (152 atoms, 2 k-points) on 16 vCPUs (Intel Xeon), summing to 14 min.", "Together these used 36 vCPU-hours.", "These runs were for 4 cuts of its faces together."]}}